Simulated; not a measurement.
{"formula": "C2H6ClN5", "space_group": "P2_12_12_1", "property": "relaxed structure and formation energy", "method": {"name": "r²SCAN+rVV10", "program": "dft", "known_error": "On molecular and organic crystals with hydrogen in our tests, none with a Hubbard U, it put 14 formation energies 0.1 eV per atom below their measured enthalpies, and made volumes 5% too small, on average. Its competing phases and elements may have used any of our builds. Put on one zero, their energies agreed within 0.13 meV per atom in nine of ten, but about one magnetic run in fifty ended in another state."}, "notes": ["The hull is built from a list of measured and predicted phases of these elements, in the same method. Most of those were relaxed by a learned potential and then loosely by DFT, which in a few left the potential's cell as it was.", "The formation energy leaves out zero-point energy, which matters with so much hydrogen, and in our tests those of compounds rich in N–H bonds lay 0.06 to 0.19 eV per atom below their measured enthalpies.", "The cohesive energy is relative to free atoms, and not to free molecules.", "An organic compound can lie far above the hull and still keep, since its bonds change only over high barriers.", "The groups are judged by their atoms' distances, and leave out bonds to metals.", "A label such as C1 counts that element's sites, in the structure's order.", "The formation energy is relative to graphite, H₂ molecules, N₂ molecules and Cl₂ molecules.", "Our list of phases has no other structure of this formula, so none was compared.", "In a crystal of molecules, the gap in r²SCAN+rVV10 was typically 35 to 45% narrower than by G₀W₀ in our tests."], "values": {"formation_energy_eV_per_atom": -0.022, "energy_above_hull_meV_per_atom": 370, "cohesive_energy_eV_per_atom": 3.93, "band_gap_eV": 4.01, "gap_is_direct": false, "least_direct_gap_eV": 4.09, "density_g_per_cm3": 1.66, "volume_Å3_per_atom": 9.71, "magnetic_order": "none", "covalent_groups_of_non_metals_per_formula_unit": {"C2H6N5": 1}, "dimensions_of_bonding": 0, "is_polar": false, "nearest_neighbours_Å": {"H–N": 1.02, "C–H": 1.08, "N–N": 1.31, "H–Cl": 2.26}, "neighbours": {"C1 and C2": "1 H at 1.08 Å, 1 N at 1.34 to 1.35 Å and 1 C at 1.37 Å (N–C–C 105°)", "H1, H2, H3 and H6": "1 N at 1.02 to 1.03 Å, facing 1 Cl at 2.26 to 2.39 Å (N–H···Cl 151 to 162°)", "H4 and H5": "1 C at 1.08 Å", "N1 and N2": "2 N at 1.31 to 1.38 Å and 1 C at 1.34 to 1.35 Å", "N3 and N4": "2 H at 1.02 to 1.03 Å (110° apart) and 1 N at 1.37 to 1.38 Å", "N5": "2 N at 1.31 and 1.33 Å (103° apart)", "Cl": "4 H at 2.26 to 2.39 Å"}, "lowest_mixture_of_other_formulas": [{"formula": "NH4Cl", "space_group": "P-43m", "share_of_atoms": 0.429, "formation_energy_eV_per_atom": -0.706, "structure_is_from": "the Materials Project"}, {"formula": "C3H6N6", "space_group": "P2_1/c", "share_of_atoms": 0.357, "formation_energy_eV_per_atom": -0.23}, {"formula": "N2", "space_group": "P4_2/mnm", "share_of_atoms": 0.143, "formation_energy_eV_per_atom": -0.047, "structure_is_from": "the Materials Project"}, {"formula": "C", "share_of_atoms": 0.071}], "energy_above_that_mixture_meV_per_atom": 370}, "measured": ["Measured at an unlisted temperature: a = 5.540 Å, b = 7.715 Å and c = 13.402 Å (Laus et al., Crystal Growth & Design, 2006; COD 4504590). The relaxed volume is 5.0% smaller. In the measured cell, the relaxed fractional coordinates put every atom but H within 0.06 Å of its measured place, and every H within 0.26 Å. A measured place of H is often rough, above all where it was found with X-rays, which hardly see H and put it too near the atom that it is bonded to.", "Measured: volume 10.23 Å³/atom (293 K, diffraction)."], "structure": {"cell": {"a": 5.527, "b": 7.613, "c": 12.926}, "sites": [["C", "4a", 0.1207, 0.0329, 0.3548], ["C", "4a", 0.1365, 0.2116, 0.3451], ["H", "4a", 0.008, 0.5232, 0.3784], ["H", "4a", 0.2056, 0.3399, 0.989], ["H", "4a", 0.1682, 0.6841, 0.6064], ["H", "4a", 0.2363, 0.9261, 0.3307], ["H", "4a", 0.2302, 0.7031, 0.8109], ["H", "4a", 0.211, 0.0258, 0.6236], ["N", "4a", 0.0641, 0.774, 0.1072], ["N", "4a", 0.0868, 0.5036, 0.0937], ["N", "4a", 0.1248, 0.9464, 0.0899], ["N", "4a", 0.1743, 0.3397, 0.0672], ["N", "4a", 0.2026, 0.6507, 0.0683], ["Cl", "4a", 0.1151, 0.3804, 0.8157]], "relaxed_in": "r²SCAN+rVV10", "before_relaxation": {"source": "a measured one from the Crystallography Open Database", "space_group": "P2_12_12_1", "cell": {"a": 5.54, "b": 7.715, "c": 13.402}, "sites": [["C", "4a", 0.1201, 0.0328, 0.3579], ["C", "4a", 0.1374, 0.2078, 0.3462], ["H", "4a", 0.001, 0.506, 0.381], ["H", "4a", 0.202, 0.341, 0.993], ["H", "4a", 0.206, 0.688, 0.596], ["H", "4a", 0.2292, 0.9496, 0.3359], ["H", "4a", 0.241, 0.7305, 0.8142], ["H", "4a", 0.247, 0.033, 0.626], ["N", "4a", 0.0604, 0.7716, 0.1087], ["N", "4a", 0.0871, 0.5052, 0.0922], ["N", "4a", 0.1239, 0.9446, 0.0924], ["N", "4a", 0.1735, 0.3432, 0.0638], ["N", "4a", 0.2002, 0.6517, 0.0688], ["Cl", "4a", 0.1143, 0.3795, 0.8155]]}}, "notes_on_the_results": {"notes": ["DFT reaches this structure both by itself and after a learned potential has taken the relaxation's first steps. No distortion of lower symmetry was looked for, except any that an order of spins or orbitals brings, so the crystal may be unstable against one.", "Its volume ends 5% smaller than in the measured structure from which it began. The calculation leaves out thermal and zero-point expansion.", "The strongest bonds, judged by their lengths, form separate C₂H₆N₅ groups and single Cl atoms, and the shortest contact between those is H–Cl at 2.26 Å. Between atoms other than H it is N–N at 3.02 Å.", "The relaxed crystal is itself among the listed phases, and the Materials Project or the COD lists a sample in its space group.", "No moments survive from a start with parallel spins.", "The band gap is indirect, from Γ to a point near k = (0.44, 0, 0). The least direct gap lies at a point near k = (0.38, 0, 0). Here k is in the reciprocal axes of the conventional cell."]}, "run_times": {"relaxation_and_ground_state": ["The learned potential PET-MAD, first guess at the structure, which DFT may not use (56 atoms): 39 s on 4 vCPUs (AMD EPYC).", "r²SCAN+rVV10 single point, 2 runs (56 atoms, 16 k-points, spin-polarised): 33 to 34 s each on 16 vCPUs (Intel Xeon).", "r²SCAN+rVV10 relaxation, 3 runs (56 atoms): from 31 s (12 k-points, 10 steps) to 48 s (16 k-points, 13 steps) on 16 vCPUs (Intel Xeon), summing to 1.9 min.", "r²SCAN+rVV10 single point with band energies, 4 runs (56 atoms, 16 k-points): from 14 s (bands at 8 k-points) to 62 s (bands at 59 k-points) on 16 vCPUs (Intel Xeon), summing to 2.2 min.", "Together these used 85 vCPU-minutes."]}}